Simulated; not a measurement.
{"formula": "TiP2S6", "space_group": "R3", "property": "relaxed structure and formation energy", "method": {"name": "r²SCAN+rVV10", "program": "dft", "known_error": "On layered crystals in our tests, it missed measured formation enthalpies by 0.08 eV per atom and volumes by 1.9% on average. Its competing phases and elements may have used any of our builds. Put on one zero, their energies agreed within 0.13 meV per atom in nine of ten, but about one magnetic run in fifty ended in another state."}, "notes": ["A learned potential took the relaxation's first steps, and DFT finished it. No distortion of lower symmetry was looked for, except any that an order of spins or orbitals brings, so the crystal may be unstable against one.", "The hull is built from a list of measured and predicted phases of these elements, in the same method. Most of those were relaxed by a learned potential and then loosely by DFT, which in a few left the potential's cell as it was.", "In our tests the cohesive energies of 22 transition metals missed by 0.4 eV per atom on average, and a compound carries its elements' errors in proportion.", "A label such as P1 counts that element's sites, in the structure's order.", "The gap in r²SCAN+rVV10 is typically 20 to 30% too narrow, by our tests."], "values": {"formation_energy_eV_per_atom": -0.682, "energy_above_hull_meV_per_atom": 0, "cohesive_energy_eV_per_atom": 4.07, "band_gap_eV": 1.45, "gap_is_direct": false, "least_direct_gap_eV": 1.52, "density_g_per_cm3": 2.53, "volume_Å3_per_atom": 22.07, "magnetic_order": "none", "dimensions_of_bonding": 2, "is_polar": true, "nearest_neighbours_Å": {"P–S": 2.03, "Ti–S": 2.45}, "neighbours": {"Ti": "6 S at 2.45 Å [TiS₆ octahedron, angles 82 to 102°]", "P1": "3 S at 2.03 Å and 1 P at 2.16 Å", "P2": "3 S at 2.03 Å and 1 P at 2.16 Å", "S1": "1 P at 2.03 Å and 1 Ti at 2.45 Å (P–S–Ti 108°)", "S2": "1 P at 2.03 Å and 1 Ti at 2.45 Å (P–S–Ti 108°)"}, "lowest_mixture_of_other_formulas": [{"formula": "P4S7", "space_group": "P2_1/c", "share_of_atoms": 0.489, "formation_energy_eV_per_atom": -0.223, "structure_is_from": "the Materials Project"}, {"formula": "TiS2", "space_group": "P-3m1", "share_of_atoms": 0.267, "formation_energy_eV_per_atom": -1.515, "structure_is_from": "the Materials Project"}, {"formula": "TiP2S8", "space_group": "P-4n2", "share_of_atoms": 0.244, "formation_energy_eV_per_atom": -0.567, "structure_is_by_analogy": true}], "energy_above_that_mixture_meV_per_atom": -30}, "measured": ["Measured on TiP2S6 (Fdd2): volume 24.13 Å³/atom (diffraction)."], "structure": {"cell": {"a": 6.004, "c": 19.084}, "sites": [["Ti", "3a", 0, 0, 0], ["P", "3a", 0, 0, 0.2764], ["P", "3a", 0, 0, 0.3897], ["S", "9b", 0.0105, 0.3701, 0.7501], ["S", "9b", 0.0117, 0.6396, 0.5829]], "relaxed_in": "r²SCAN+rVV10", "before_relaxation": {"source": "a calculated one from the Alexandria database", "space_group": "R3", "cell": {"a": 6.111, "c": 21.719}, "sites": [["Ti", "3a", 0, 0, 0], ["P", "3a", 0, 0, 0.2832], ["P", "3a", 0, 0, 0.3835], ["S", "9b", 0.0129, 0.3869, 0.7416], ["S", "9b", 0.013, 0.6258, 0.5918]]}}, "notes_on_the_results": {"notes": ["Through its 6 S, Ti shares corners with 6 P. Through its 3 S, each P shares corners with 3 Ti.", "The strongest bonds, judged by their lengths, form layers, and the shortest contact between those is S–S at 3.68 Å.", "The formation energy is relative to ω-Ti (lower in r²SCAN+rVV10 than its usual form), black P (measured enthalpies usually start from red P or else from white P, which lies higher) and orthorhombic S₈.", "Another structure of this formula, one from the Materials Project in space group Fdd2, lies 5 meV per atom below the crystal, which counts as a tie, and its volume is about 13% larger.", "No moments survive from a start with parallel spins.", "The band gap is indirect, from a point near k = (0.61, −0.32, 0.93) to a point near k = (0.49, −0.23, 0.11). At their nearest, the two edges' k-points lie 0.24 Å⁻¹ apart. The least direct gap lies at a point near k = (0.57, −0.3, 0.39). Here k is in the reciprocal axes of the conventional cell."]}, "run_times": {"relaxation_and_ground_state": ["The learned potential PET-MAD, first guess at the structure, which DFT may not use (9 atoms): 13 s on 4 vCPUs (AMD EPYC).", "r²SCAN+rVV10 single point (9 atoms, 4×4×4 k-mesh, spin-polarised): 12 s on 4 vCPUs (AMD EPYC).", "r²SCAN+rVV10 relaxation (9 atoms, 4×4×4 k-mesh, 7 steps): 17 s on 4 vCPUs (AMD EPYC).", "r²SCAN+rVV10 relaxation (9 atoms, 200 k-points, 2 steps): 7 s on 16 vCPUs (AMD EPYC).", "r²SCAN+rVV10 single point with band energies, 5 runs (9 atoms, 4×4×4 k-mesh): from 10 s (bands at 31 k-points) to 17 s (bands at 65 k-points) on 4 vCPUs (AMD EPYC), summing to 64 s.", "Together these used 8.9 vCPU-minutes."]}}